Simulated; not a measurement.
{"formula": "RbOsO3", "space_group": "P6_3/mmc", "property": "relaxed structure and formation energy", "method": {"name": "r²SCAN", "program": "dft", "known_error": "On oxides and halides in our tests, it missed measured formation enthalpies by 0.07 eV per atom and volumes by 1% on average. Its competing phases and elements may have used any of our builds. Put on one zero, their energies agreed within 0.13 meV per atom in nine of ten, but about one magnetic run in fifty ended in another state."}, "notes": ["A learned potential took the relaxation's first steps, and DFT finished it. No distortion of lower symmetry was looked for, except any that an order of spins or orbitals brings, so the crystal may be unstable against one.", "The values with spin–orbit coupling rest on a further run, with no atom moved and the spins started along c. All the others leave it out.", "The hull is built from a list of measured and predicted phases of these elements, in the same method. Most of those were relaxed by a learned potential and then loosely by DFT, which in a few left the potential's cell as it was.", "In our tests the cohesive energies of 22 transition metals missed by 0.4 eV per atom on average, and a compound carries its elements' errors in proportion.", "The formation energy is relative to bcc Rb, hcp Os and O₂ molecules.", "Its gap is called direct or indirect in the zone of the magnetic cell, which is twice as large as the crystal's primitive cell and folds its bands.", "With spin–orbit coupling a gap in r²SCAN is usually too narrow, so it needn't be nearer the real one than the gap without.", "The magnetic orders were compared without spin–orbit coupling, which is strong on Os, and can change which is lowest.", "r²SCAN can choose the wrong magnetic order, or give one to a crystal that really has none."], "caution": "Some of these results are doubtful; see the notes after them.", "values": {"formation_energy_eV_per_atom": -1.395, "energy_above_hull_meV_per_atom": 28, "cohesive_energy_eV_per_atom": 4.87, "band_gap_eV": 0.96, "gap_is_direct": false, "least_direct_gap_eV": 1.0, "density_g_per_cm3": 6.43, "volume_Å3_per_atom": 16.71, "magnetic_order": "antiferromagnetic", "kind_of_order_is_decided_in_this_method": true, "net_moment_μB_per_formula_unit": 0.0, "formation_energy_with_spin_orbit_eV_per_atom": -1.388, "band_gap_with_spin_orbit_eV": 0.76, "dimensions_of_bonding": 3, "is_polar": false, "nearest_neighbours_Å": {"Os–O": 1.97, "Rb–O": 3.07}, "neighbours": {"Rb": "12 O (6 at 3.07 and 6 at 3.29 Å) [RbO₁₂ anticuboctahedron]", "Os": "6 O at 1.97 Å [OsO₆ octahedron, angles 82 to 98°]", "O": "2 Os at 1.97 Å (82° apart) and 4 Rb (2 at 3.07 and 2 at 3.29 Å)"}, "shortest_distances_of_other_pairs_Å": {"Os–Os": 2.58, "Rb–Os": 3.76}, "lowest_mixture_of_other_formulas": [{"formula": "Rb2OsO4", "space_group": "Cmc2_1", "share_of_atoms": 0.525, "formation_energy_eV_per_atom": -1.563, "structure_is_from": "our own calculations"}, {"formula": "RbOs2O6", "space_group": "Fd-3m", "share_of_atoms": 0.45, "formation_energy_eV_per_atom": -1.338, "structure_is_from": "the Materials Project"}, {"formula": "Os", "share_of_atoms": 0.025}], "energy_above_that_mixture_meV_per_atom": 28}, "structure": {"cell": {"a": 6.118, "c": 5.154}, "sites": [["Rb", "2c", "1/3", "2/3", 0.25], ["Os", "2a", 0, 0, 0], ["O", "6h", 0.8596, 0.7192, 0.25]], "relaxed_in": "r²SCAN", "before_relaxation": {"source": "a calculated one from the Alexandria database", "space_group": "P6_3/mmc", "cell": {"a": 6.253, "c": 5.208}, "sites": [["Rb", "2c", "1/3", "2/3", 0.25], ["Os", "2a", 0, 0, 0], ["O", "6h", 0.861, 0.722, 0.25]]}}, "notes_on_the_results": {"notes": ["Through its 6 O, Os shares faces with 2 Os. That count leaves out Rb.", "Another structure of this formula, one from the Materials Project in space group R-3, lies 29 meV per atom above the crystal.", "The relaxed crystal is itself among the listed phases, one from Alexandria.", "Without a U, the gap in r²SCAN of a compound with moments on an open d shell can be several times too narrow."]}, "run_times": {"relaxation_and_ground_state": ["The learned potential PET-MAD, first guess at the structure, which DFT may not use (10 atoms): 13 s on 4 vCPUs (Intel Xeon).", "r²SCAN single point, 10 runs: from 5 s (10 atoms, 6×6×6 k-mesh, light settings) to 29 s (20 atoms, 75 k-points, spin-polarised, light settings) on 4 vCPUs (Intel Xeon), summing to 2.0 min.", "r²SCAN single point, 4 runs (20 atoms, spin-polarised): from 8 s to 19 s (both of those: 108 k-points, light settings) on 16 vCPUs (Intel Xeon), summing to 50 s.", "r²SCAN relaxation, 4 runs (10 atoms): from 10 s (150 k-points, 4 steps) to 20 s (288 k-points, 6 steps) on 4 vCPUs (Intel Xeon), summing to 59 s.", "r²SCAN relaxation, 4 runs (spin-polarised): from 11 s (10 atoms, 288 k-points, 5 steps) to 19 s (20 atoms, 72 k-points, 5 steps) on 16 vCPUs, summing to 60 s.", "r²SCAN single point, 2 runs (10 atoms, 640 k-points, spin-polarised): 80 to 86 s each on 4 vCPUs (Intel Xeon).", "r²SCAN single point, 4 runs (10 atoms, 640 k-points, spin-polarised): 57 s to 1.8 min each on 16 vCPUs (Intel Xeon), summing to 5.2 min.", "r²SCAN relaxation (10 atoms, 288 k-points, spin-polarised, 4 steps): 69 s on 16 vCPUs (Intel Xeon).", "r²SCAN single point with band energies, 3 runs (20 atoms, spin-polarised): from 7 s (36 k-points, bands at 11 k-points) to 25 s (120 k-points, bands at 104 k-points) on 16 vCPUs (Intel Xeon), summing to 49 s.", "r²SCAN+SOC single point with band energies, 2 runs (20 atoms, 36 k-points): 24 s (bands at 11 k-points) and 30 s (with a search for the band edges over many further k-points) on 16 vCPUs (Intel Xeon).", "Together these used 3.0 vCPU-hours."]}}